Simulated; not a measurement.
{"formula": "Cs2SnBr6", "space_group": "Fm-3m", "property": "relaxed structure and ground state", "method": {"name": "PBE", "program": "dft", "in_general": "The crystal is relaxed with density functional theory in a plane-wave PAW code, using PBE, a GGA functional, with spin. DFT starts from a learned potential's guess (PET-MAD or PET-OMat) where that lies near the starting structure, and from the starting structure too where the guess goes far. A few collinear magnetic orders are tried wherever a moment survives, and the relaxation keeps the starting symmetry unless such an order lowers it. All this is at 0 K, for perfectly ordered crystals, without zero-point energy, spin–orbit coupling, a Hubbard U or long-range dispersion forces."}, "values": {"volume_Å3_per_atom": 39.62, "density_g_per_cm3": 4.02, "formation_energy_eV_per_atom": -1.265, "band_gap_eV": 1.46, "least_direct_gap_eV": 1.46, "magnetic_order": "none"}, "structure": {"cell": {"a": 11.257}, "sites": [["Cs", "8c", 0.25, 0.25, 0.25], ["Sn", "4a", 0, 0, 0], ["Br", "24e", 0.236, 0, 0]], "relaxed_in": "PBE", "starting_structure": "a calculated one from the Materials Project", "before_relaxation": {"space_group": "Fm-3m", "cell": {"a": 10.986}, "sites": [["Cs", "8c", 0.25, 0.25, 0.25], ["Sn", "4a", 0, 0, 0], ["Br", "24e", 0.2394, 0, 0]]}}, "notes_on_the_results": {"notes": ["Relaxed Cs₂SnBr₆: space group Fm-3m, 9 atoms in the primitive cell, 39.62 Å³ per atom, 4.02 g/cm³", "Neighbours: Cs has 12 Br at 3.98 Å [CsBr₁₂ cuboctahedron]. Sn has 6 Br at 2.66 Å [SnBr₆ octahedron]. Br has 1 Sn at 2.66 Å and 4 Cs at 3.98 Å.", "Formation energy: −1.265 eV per atom, from bcc Cs (space group Im-3m), grey Sn (space group Fd-3m) and solid Br₂ (space group Cmce).", "Magnetism: no moments survive from a start with parallel spins.", "Band gap (PBE): 1.46 eV, direct, at Γ."]}, "run_times": {"this_calculation": ["PBE single point (9 atoms, 3×3×3 k-mesh, spin-polarised): 9 s on 4 vCPUs (AMD EPYC).", "PBE relaxation, 2 runs (9 atoms): 7 s (5×5×5 k-mesh, 2 steps) and 8 s (3×3×3 k-mesh, 6 steps) on 4 vCPUs (AMD EPYC).", "PBE single point with band energies, 2 runs (9 atoms, 3×3×3 k-mesh): 3 s (bands at 2 k-points) and 8 s (bands at 20 k-points) on 4 vCPUs.", "Together these used 2.3 vCPU-minutes."]}}